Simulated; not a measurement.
{"formula": "BaHo2CuO5", "space_group": "Pnma", "property": "a calculation that gave no result", "of": "the electronic and static permittivities, Born charges and optical vibrations at Γ", "method": {"name": "the dielectric response, starting from the crystal as relaxed in r²SCAN+rVV10", "program": "our DFT code", "in_general": "Perturbation theory gives the electronic permittivity and, except in most magnets, the Born charges. Where it can't take the ground state's functional, another stands in. Harmonic vibrations give the ions' part. Against measurements, r²SCAN's electronic permittivity was typically 5% off (HSE06's 2%), at worst 31% high or 66% low, and the top frequency 3%. Across 120 crystals, r²SCAN's static permittivity was typically 4% off below 20, and 21% above. Our DFT code gives the electrons' response and force constants. A repeat uses VASP. Our own scripts take slopes where runs give only forces or Berry phases, impose symmetry and sum rules, find the modes, and apply Gonze and Lee's formulas.", "caveats": ["Our PAW files hold the 4f electrons of Ho in the core, as those of a trivalent ion, so its 4f moments and levels are left out unless a method treats that shell by name."]}, "notes": ["Its times may leave out other runs that it had begun."], "structure": {"cell": {"a": 12.06, "b": 5.616, "c": 7.065}, "sites": [["Ba", "4c", 0.0952, 0.25, 0.0697], ["Ho", "4c", 0.2117, 0.25, 0.6161], ["Ho", "4c", 0.4256, 0.25, 0.8977], ["Cu", "4c", 0.3394, 0.25, 0.285], ["O", "4c", 0.3991, 0.25, 0.582], ["O", "8d", 0.067, 0.5063, 0.6654], ["O", "8d", 0.2274, 0.004, 0.3568]], "relaxed_in": "r²SCAN+rVV10", "starting_structure": "a measured one from the Crystallography Open Database"}, "notes_on_the_results": {"notes": ["It was stopped before it finished."]}, "run_times": {"this_calculation": ["Our DFT code, r²SCAN+rVV10 finite-difference Γ-point phonons with their ground state, unfinished (72 atoms, 16 k-points, spin-polarised): 8.1 h on 16 vCPUs (Intel Xeon)."]}}